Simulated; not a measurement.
{"formula": "Cu2MnF8", "space_group": "I-42m", "property": "band gap and magnetic moments under pressure", "method": {"name": "r²SCAN+U (U = 1.7 eV on Mn), from cells of slightly less and more volume with the shape and atoms relaxed, at 0 K", "program": "dft", "known_error": "In our tests of r²SCAN on nine mostly stiff crystals without moments, the gap's dE/d ln V was on average 1.0 eV from the measured one and its dE/dP 7 meV per GPa, though a soft crystal's error per GPa can be many times that, and those tests say nothing of a magnet's slopes."}, "notes": ["The remaining notes are on the crystal's structure and ground state.", "r²SCAN+U can choose the wrong magnetic order, or give one to a crystal that really has none."], "caution": "Some of these results are doubtful; see the notes after them.", "values": {"gap_slope_with_pressure_meV_per_GPa": -17.6, "gap_slope_with_log_volume_eV": 2.13, "least_direct_gap_slope_with_log_volume_eV": 2.14, "log_moment_slope_with_log_volume": 0.46, "hydrostatic_bulk_modulus_GPa": 121}, "structure": {"cell": {"a": 4.587, "c": 10.867}, "sites": [["Cu", "4e", 0, 0, 0.3183], ["Mn", "2a", 0, 0, 0], ["F", "8i", 0.2074, 0.2074, 0.1854], ["F", "8i", 0.2241, 0.2241, 0.4323]], "relaxed_in": "r²SCAN+U (U = 1.7 eV on Mn)", "starting_structure": "a calculated one from the Open Quantum Materials Database"}, "ground_state": {"method": "r²SCAN+U", "program": "dft", "energy_above_hull_meV_per_atom": 117, "band_gap_eV": 0.45, "magnetic_order": "antiferromagnetic"}, "notes_on_the_results": {"notes": ["With 2% less and more volume (steps of 0.02 in ln V), and the shape and atoms relaxed, in the same magnetic order, the pressure changes by +2.55 and −2.27 GPa, which is a bulk modulus of 121 GPa. Each 1% of volume changes a by 0.21% and c by 0.58%.", "The r²SCAN+U gap changes by −41 meV when squeezed and by +44 meV when stretched, so dE/d ln V is 2.13 eV and dE/dP is −17.6 meV per GPa.", "The gap stays direct, so the least direct gap has nearly the same slope.", "The integral of the spin density's size, which is 0.66 μB per atom, changes by −0.90% when squeezed and by +0.93% when stretched, so d ln m/d ln V is 0.46.", "A small strain leads to a lower energy, so the structure may be unstable, and these results are for it with its symmetry kept.", "The remaining notes are on the crystal's structure and ground state.", "The crystal's relaxation began in space group I-4 with 11 atoms in the primitive cell, and ended within 0.03 Å of the higher symmetry of space group I-42m.", "The crystal has moments on Cu, which has no U, and in our tests on such compounds the gap in r²SCAN+U was typically a third of HSE06's."]}, "run_times": {"this_property": ["r²SCAN+U relaxation in a fixed cell, 7 runs (22 atoms, 192 k-points, spin-polarised): from 26 s (1 step) to 1.7 min (4 steps) on 16 vCPUs (AMD EPYC), summing to 4.4 min.", "r²SCAN+U single point with band energies, 3 runs (22 atoms, 192 k-points, bands at 30 k-points, spin-polarised): 19 to 21 s each on 16 vCPUs (AMD EPYC), summing to 61 s.", "Together these used 87 vCPU-minutes."]}}